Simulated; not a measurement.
{"formula": "Ge5Te4Se", "space_group": "C2/m", "property": "electronic permittivity and Born charges", "method": {"name": "HSE06 perturbation theory, with the ions held, on the structure from r²SCAN+rVV10", "program": "dft", "known_error": "In our tests of HSE06 on 19 crystals without moments, the electronic permittivity was typically 2% from the measured one, and at worst 35% too low."}, "notes": ["The remaining notes are on the crystal's structure and ground state.", "With spin–orbit coupling a gap in r²SCAN+rVV10 is usually too narrow, so it needn't be nearer the real one than the gap without."], "caution": "Some of these results are doubtful; see the notes after them.", "values": {"electronic_permittivity": null, "refractive_index": null, "principal_refractive_indices": null, "birefringence": null, "reflectance_below_the_gap": null, "electronic_polarisability_Å3_per_formula_unit": null, "electronic_permittivity_tensor": null, "born_charges_e": null}, "structure": {"cell": {"a": 13.752, "b": 4.152, "c": 10.154, "beta": 119.47}, "sites": [["Ge", "2a", 0, 0, 0], ["Ge", "4i", 0.1961, 0, 0.7915], ["Ge", "4i", 0.4053, 0, 0.5943], ["Te", "4i", 0.1962, 0, 0.3038], ["Te", "4i", 0.3963, 0, 0.0964], ["Se", "2c", 0, 0, 0.5]], "relaxed_in": "r²SCAN+rVV10", "starting_structure": "a calculated one from the Alexandria database"}, "ground_state": {"method": "r²SCAN+rVV10", "program": "dft", "energy_above_hull_meV_per_atom": 61, "magnetic_order": "none"}, "notes_on_the_results": {"notes": ["The numbers that follow are only as calculated, and are too unsure to count as results. The response to a field didn't converge with the k-points of our usual mesh, and no finer one was run.", "Electronic permittivity ε∞, with the ions held: 42.99 along b, and from 39.42 to 49.91 in the plane of a and c, with a mean of 44.10. Well below the gap and above the vibrations, the mean gives a refractive index of 6.641, and the birefringence is 0.786.", "Born charges in e, as means over directions: Ge1 +9.72, Ge2 +9.28, Ge3 +9.14, Te1 −9.19, Te2 −9.34, Se −9.50.", "Where the gap without exact exchange is narrow or closed, as it is here, HSE06's electronic permittivity can be far off.", "Spin–orbit coupling closes the gap in r²SCAN+rVV10, so these values, which leave it out, may be far off.", "The structure's stability wasn't tested in HSE06. In r²SCAN+rVV10 a vibration at Γ is imaginary, at 110i cm⁻¹.", "The remaining notes are on the crystal's structure and ground state.", "In r²SCAN+rVV10, a gap as narrow as this crystal's is often half the real one, or less."]}, "run_times": {"this_property": ["HSE06 single point (10 atoms, 36 k-points): 18 s on 16 vCPUs (AMD EPYC).", "HSE06 DFPT permittivity and Born charges with their ground state (10 atoms, 36 k-points): 14 min on 32 vCPUs (AMD EPYC).", "Together these used 7.8 vCPU-hours."]}}